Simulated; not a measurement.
{"formula": "Y12Fe6In", "space_group": "Im-3", "property": "magnetocrystalline anisotropy and orbital moments", "method": {"name": "r²SCAN with spin–orbit coupling, by second variation with a local stand-in for r²SCAN's exchange–correlation kernel in the spins' response", "program": "dft", "known_error": "We haven't tested its orbital moments against measurements."}, "notes": ["Orbital moments are means over a site's atoms, within atomic spheres, in second variation, and positive where parallel to the atom's spin.", "The finest k-mesh has 125 points, with 254 empty bands and a smearing of 0.1 eV.", "The remaining notes are on the crystal's structure and ground state.", "r²SCAN puts the magnetic metals Cr, Fe and Co too low in energy beside many of their compounds, so one that has been made can seem unstable, most of all where that element is among its competing phases.", "r²SCAN can give a metal moments that are too large, or that the real one lacks, and can choose the wrong order."], "structure": {"cell": {"a": 9.839}, "sites": [["Y", "24g", 0, 0.193, 0.2963], ["Fe", "12e", 0.1112, 0, 0.5], ["In", "2a", 0, 0, 0]], "relaxed_in": "r²SCAN", "starting_structure": "a calculated one from the Alexandria database"}, "values": {"anisotropy_constant_MJ_per_m3": null, "spin_magnetisation_T": 0.22, "orbital_moments_μB": {"spins along a": {"Y": -0.003, "Fe": 0.04}}}, "ground_state": {"method": "r²SCAN", "program": "dft", "energy_above_hull_meV_per_atom": 83, "magnetic_order": "ferromagnetic"}, "notes_on_the_results": {"notes": ["Spin–orbit coupling is added to the collinear state by second variation. In r²SCAN the spin moments within atomic spheres are Y −0.14, Fe 2.26 μB.", "The crystal and its order are cubic, so to second order in the coupling no direction is favoured. The fourth-order constant that is left isn't calculated. In a metal it is usually some hundredths of a MJ/m³, but can be much more where an atom has a large orbital moment."]}, "run_times": {"this_property": ["r²SCAN single point with force-theorem magnetic anisotropy (19 atoms, 5×5×5 k-mesh, spin-polarised): 40 s on 16 vCPUs (AMD EPYC)."]}}